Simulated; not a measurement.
{"formula": "Cs3SrHg2F9", "space_group": "P-3m1", "property": "band gap", "method": {"name": "HSE06, without phonons or spin–orbit coupling, but for the values that name the coupling", "program": "dft", "known_error": "In our tests on 150 semiconductors to which it gave 1 to 4 eV, HSE06 missed the measured gap by 0.3 eV on average, and was up to about 1 eV too narrow in ionic ones."}, "notes": ["The change that spin–orbit coupling makes to the gap is from HSE06 made self-consistent with it.", "In our tests on 16 gaps under 4 eV, HSE06 with the coupling was 0.2 eV narrower than measured on average, and it can be 1 eV narrower in an ionic crystal."], "values": {"band_gap_eV": 4.0, "gap_type": "direct", "valence_top_at": "Γ", "conduction_bottom_at": "Γ", "least_direct_gap_eV": 4.0, "band_gap_with_spin_orbit_eV": 3.88, "least_direct_gap_with_spin_orbit_eV": 3.88}, "structure": {"cell": {"a": 6.561, "c": 8.061}, "sites": [["Cs", "1a", 0, 0, 0], ["Cs", "2d", "1/3", "2/3", 0.3225], ["Sr", "1b", 0, 0, 0.5], ["Hg", "2d", "1/3", "2/3", 0.836], ["F", "3e", 0.5, 0, 0], ["F", "6i", 0.1691, 0.8309, 0.6722]], "relaxed_in": "r²SCAN", "starting_structure": "a calculated one from the Alexandria database"}, "ground_state": {"method": "r²SCAN", "program": "dft", "energy_above_hull_meV_per_atom": 16, "band_gap_eV": 2.74, "band_gap_with_spin_orbit_eV": 2.63, "magnetic_order": "none"}, "notes_on_the_results": {"notes": ["The valence bands are as high at K, to within 0.01 eV."]}, "run_times": {"this_property": ["HSE06 single point with band energies (15 atoms, 36 k-points, bands at 4 k-points): 43 s on 16 vCPUs (Intel Xeon).", "HSE06 single point (15 atoms, 18 k-points): 10 s on 16 vCPUs (Intel Xeon).", "HSE06+SOC single point (15 atoms, 18 k-points): 41 s on 16 vCPUs (AMD EPYC).", "Together these used 25 vCPU-minutes."]}}